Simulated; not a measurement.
{"formula": "Mg2AuIn2", "space_group": "I4/mmm", "property": "electric field gradients and quadrupole couplings", "method": {"name": "r²SCAN", "program": "dft", "known_error": "In our tests on 74 crystals, 83 quadrupole couplings of various elements lay typically 10% from the measured ones, and within 25% four times in five, though small ones can be far off."}, "notes": ["Spin–orbit coupling is left out, which can move the gradients at and beside Au and In. In our tests it moved some heavy elements' by next to nothing, and Bi's in Bi₂Se₃ by over half."], "caution": "Some of these results are doubtful; see the notes after them.", "values": {"sites": null}, "structure": {"cell": {"a": 3.182, "c": 21.308}, "sites": [["Mg", "4e", 0, 0, 0.4212], ["Au", "2a", 0, 0, 0], ["In", "4e", 0, 0, 0.1892]], "relaxed_in": "r²SCAN", "starting_structure": "a calculated one from the Alexandria database"}, "ground_state": {"method": "r²SCAN", "program": "dft", "energy_above_hull_meV_per_atom": 46, "magnetic_order": "none"}, "notes_on_the_results": {"notes": ["The gradients are for atoms at rest. Vzz is the tensor's principal value of largest size, in 10²¹ V/m², and η its asymmetry. C_Q is the size of eQVzz/h, for ¹⁹⁷Au, which has spin 3/2 and Q = +547 mb (Stone, IAEA, INDC(NDS)-0833, 2021). None is given as a value, since a gradient at Au didn't settle.", "The gradient at Au didn't settle, since its Vzz of about +0.91 changes by 0.44 on a coarser mesh of k-points.", "Vzz at other sites: Mg +0.49, In +2.52.", "At another element's site that isn't called unsure, a coarser mesh of k-points may change the gradient by up to a quarter, or by 0.04 × 10²¹ V/m² where it is small."]}, "run_times": {"this_property": ["r²SCAN single point with electric field gradients, 2 runs (5 atoms, 800 eV cutoff): 72 s (2,048 k-points) and 1.9 min (3,888 k-points) on 4 vCPUs (Intel Xeon)."]}}